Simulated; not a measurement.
{"formula": "ScMgAuGa", "space_group": "F-43m", "property": "Bader charges", "method": {"name": "r²SCAN, with Bader's analysis of the density", "program": "our DFT code", "known_error": "In our tests on over 100 crystals, our DFT code's and VASP's mean charges of an element differed by 0.01 e in the median, and by about 0.3 e at most, in perchlorates, where our DFT code's match a calculation with all the electrons."}, "notes": ["A Bader charge is not an oxidation state: in a salt it's usually smaller, and in an alloy it also counts how the atoms share the space.", "Our own script averages the atoms' charges, and gives any maximum of the density on a bond between two like atoms of a non-metal or metalloid to those atoms.", "Electrons between the atoms, as in an electride, count as an atom's unless the density has a maximum there.", "The values leave out spin–orbit coupling."], "structure": {"cell": {"a": 6.632}, "sites": [["Sc", "4a", 0, 0, 0], ["Mg", "4b", 0.5, 0.5, 0.5], ["Au", "4c", 0.25, 0.25, 0.25], ["Ga", "4d", 0.75, 0.75, 0.75]], "relaxed_in": "r²SCAN", "starting_structure": "a calculated one from the Open Quantum Materials Database"}, "values": {"mean_charges_e": {"Sc": 1.53, "Mg": 1.59, "Au": -1.99, "Ga": -1.13}, "mean_basin_volumes_Å3": {"Sc": 11.4, "Mg": 5.9, "Au": 30.8, "Ga": 24.8}}, "ground_state": {"method": "r²SCAN", "program": "our DFT code", "energy_above_hull_meV_per_atom": 28, "magnetic_order": "none"}, "run_times": {"this_property": ["Our DFT code, r²SCAN single point with Bader charges (4 atoms, 14×14×14 k-mesh): 12 s on 4 vCPUs (AMD EPYC)."]}}